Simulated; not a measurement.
{"formula": "C6H6N4", "space_group": "P2_1/c", "property": "band gap", "method": {"name": "HSE06, without phonons or spin–orbit coupling, but for the values that name the coupling", "program": "dft", "known_error": "In our tests on crystals of molecules or rare-gas atoms, HSE06's gap was 2 to 4.6 eV narrower than our G₀W₀'s and 3.8 narrower than one measured band gap, though 0.3 above one edge of absorption."}, "notes": ["HSE06's band edges were sought on its k-mesh, at points where the ground state's bands lie at or near their edges, and where its own levels pointed to a narrower gap. So a place that symmetry doesn't fix is usually taken from those bands, and is only rough.", "Coordinates of k are in the reciprocal axes of the conventional cell."], "structure": {"cell": {"a": 4.806, "b": 9.78, "c": 6.839, "beta": 110.82}, "sites": [["C", "4e", 0.0625, 0.0628, 0.0525], ["C", "4e", 0.0843, 0.2241, 0.6352], ["C", "4e", 0.3467, 0.0879, 0.1903], ["H", "4e", 0.0258, 0.1188, 0.6487], ["H", "4e", 0.4549, 0.7277, 0.6557], ["H", "4e", 0.4605, 0.5232, 0.2489], ["N", "4e", 0.0999, 0.6823, 0.4798], ["N", "4e", 0.3557, 0.2236, 0.2405]], "relaxed_in": "r²SCAN+rVV10", "starting_structure": "a measured one from the Crystallography Open Database"}, "values": {"band_gap_eV": 4.61, "gap_type": "indirect, but nearly direct", "valence_top_at": "zone-boundary point k = (0.5, 0, 0)", "conduction_bottom_at": "near k = (0.3, 0, 0.15)", "least_direct_gap_eV": 4.63, "least_direct_gap_at": "near k = (0.35, 0, 0.07)", "band_gap_with_spin_orbit_eV": 4.61}, "ground_state": {"method": "r²SCAN+rVV10", "program": "dft", "energy_above_hull_meV_per_atom": 161, "band_gap_eV": 3.82, "magnetic_order": "none"}, "notes_on_the_results": {"notes": ["At their nearest, the two edges' k-points lie 0.27 Å⁻¹ apart.", "Spin–orbit coupling doesn't change the gap in r²SCAN on this structure, and so is taken not to change HSE06's.", "The remaining notes are on the crystal's structure and ground state.", "Its volume ends 7% smaller than in the measured structure from which it began. The calculation leaves out thermal and zero-point expansion."]}, "run_times": {"this_property": ["HSE06 single point with band energies (32 atoms, 24 k-points, bands at 7 k-points): 15 s on 16 vCPUs (AMD EPYC).", "r²SCAN single point (32 atoms, 40 k-points): 13 s on 4 vCPUs (AMD EPYC).", "r²SCAN single point (32 atoms, 144 k-points): 8 s on 16 vCPUs (AMD EPYC).", "r²SCAN single point with band energies, 3 runs (32 atoms, 40 k-points): from 4 s (bands at 10 k-points) to 11 s (bands at 90 k-points) on 16 vCPUs (AMD EPYC), summing to 21 s.", "r²SCAN+SOC single point with band energies (32 atoms, 40 k-points, with a search for the band edges over many further k-points): 18 s on 16 vCPUs (AMD EPYC).", "Together these used 17 vCPU-minutes.", "Of these, the runs added for a study of the band edges with spin–orbit coupling (methods run: r²SCAN, r²SCAN+SOC) used 13 vCPU-minutes.", "A calculation may also rest on runs that weren't added for it."]}}